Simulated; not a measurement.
{"formula": "Cs3BP2", "space_group": "C2/c", "property": "Seebeck coefficient against doping and temperature", "of": {"carriers": "electrons"}, "method": {"name": "Boltzmann equation at a constant relaxation time, on r²SCAN's bands with spin–orbit coupling and without rVV10", "program": "The DFT code and BoltzTraP2 26.3.1", "known_error": "In our only tests with gaps over 1 eV in r²SCAN, on three oxides and TiCoSb, whose gaps reach 2.2 eV, it fell short of all 14 measured coefficients, typically by a third. Our checks add no k-points between the lines that a note describes, so a value can occasionally be off by several times what they show, above all where many bands cross near an edge, as in a supercell."}, "notes": ["Each mass is that of one parabolic band with as many electrons and the same conductivity or Seebeck coefficient.", "The values without an axis are for grains of all orientations side by side. In so low a symmetry the axes are the conductivity's principal ones, which are found anew at each doping and temperature.", "While one sign of carrier conducts, the coefficient depends on how the relaxation time changes with energy, and not on its length. The second set of values has scattering in proportion to the density of states, which in doped crystals missed measurements by more, nearly always falling short, and sometimes had the wrong sign.", "Doping only moves the Fermi level in the static crystal's bands, which is crude at 10²¹ per cm³. Phonon drag and polarons are left out, and whether the crystal can be so doped or so heated isn't calculated.", "The remaining notes are on the crystal's structure and ground state.", "The gap in r²SCAN+rVV10 is typically 20 to 30% too narrow, by our tests."], "values": {"net_doping_per_cm3": [1e+18, 1e+19, 1e+20, 1e+21], "seebeck_coefficient_microvolt_per_K": {"300 K": [-522, -326, -151, -50], "600 K": [-628, -430, -240, -86], "900 K": [-685, -486, -292, -115]}, "seebeck_coefficient_with_scattering_by_density_of_states_microvolt_per_K": {"300 K": [-466, -271, -96, -7], "600 K": [-555, -358, -169, -24], "900 K": [-611, -413, -219, -51]}, "seebeck_coefficient_by_axis_microvolt_per_K": {"best conducting": {"300 K": [-522, -326, -151, -55], "600 K": [-630, -433, -244, -89], "900 K": [-688, -490, -295, -118]}, "second": {"300 K": [-521, -325, -150, -46], "600 K": [-624, -426, -236, -80], "900 K": [-679, -481, -286, -110]}, "third": {"300 K": [-525, -330, -155, -43], "600 K": [-628, -430, -239, -83], "900 K": [-684, -486, -291, -118]}}, "conductivity_over_relaxation_time_1e18_per_ohm_m_s": {"300 K": [0.04, 0.4, 3.9, 31], "600 K": [0.036, 0.36, 3.5, 27], "900 K": [0.03, 0.3, 2.9, 23]}, "conductivity_over_relaxation_time_by_axis_1e18_per_ohm_m_s": {"best conducting": {"300 K": [0.061, 0.61, 5.9, 50], "600 K": [0.055, 0.55, 5.4, 44], "900 K": [0.047, 0.47, 4.6, 37]}, "second": {"300 K": [0.04, 0.4, 3.9, 30], "600 K": [0.036, 0.35, 3.4, 26], "900 K": [0.029, 0.29, 2.8, 22]}, "third": {"300 K": [0.019, 0.19, 1.9, 14], "600 K": [0.017, 0.17, 1.7, 13], "900 K": [0.014, 0.14, 1.4, 11]}}, "fermi_level_above_the_conduction_band_bottom_eV": {"300 K": [-0.09, -0.03, 0.05, 0.22], "600 K": [-0.24, -0.12, 0.01, 0.2], "900 K": [-0.43, -0.25, -0.06, 0.17]}, "conductivity_mass_in_electron_masses": {"300 K": [0.7, 0.7, 0.73, 0.9], "600 K": [0.78, 0.79, 0.81, 1.0], "900 K": [0.93, 0.93, 0.96, 1.2]}, "seebeck_mass_in_electron_masses": {"300 K": [1.3, 1.3, 1.3, 1.7], "600 K": [1.4, 1.4, 1.5, 1.5], "900 K": [1.5, 1.5, 1.5, 1.4]}, "highest_power_factor_over_relaxation_time_1e10_W_per_m_K2_s": {"300 K": 9.7, "600 K": 26, "900 K": 36}, "doping_at_that_power_factor_per_cm3": {"300 K": 4e+20, "600 K": 4e+20, "900 K": 5e+20}, "seebeck_coefficient_at_that_power_factor_microvolt_per_K": {"300 K": -86, "600 K": -145, "900 K": -171}, "with_a_coefficient_of_at_least_100_microvolt_per_K": {"highest_power_factor_over_relaxation_time_1e10_W_per_m_K2_s": {"300 K": 9.7}, "doping_at_that_power_factor_per_cm3": {"300 K": 3e+20}, "seebeck_coefficient_at_that_power_factor_microvolt_per_K": {"300 K": -100}}, "gap_of_these_bands_eV": 2.12}, "structure": {"cell": {"a": 9.76, "b": 9.581, "c": 9.824, "beta": 109.77}, "sites": [["Cs", "4e", 0, 0.1593, 0.25], ["Cs", "8f", 0.2032, 0.4495, 0.9823], ["B", "4e", 0, 0.788, 0.25], ["P", "8f", 0.1188, 0.2142, 0.6481]], "relaxed_in": "r²SCAN+rVV10", "starting_structure": "a measured one from the Crystallography Open Database"}, "ground_state": {"method": "r²SCAN+rVV10", "program": "dft", "energy_above_hull_meV_per_atom": 0, "magnetic_order": "none"}, "notes_on_the_results": {"notes": ["The bands have a gap of 2.12 eV, against a gap of 2.12 eV without spin–orbit coupling.", "Within 0.3 eV of their bottom, the conduction bands have minima at a point near k = (0.65, 0.02, −0.37) (2 valleys), at Γ (one valley, 0.09 eV higher) and at a point near k = (0, 0.63, 0) (2 valleys, 0.23 eV higher). Here k is in the reciprocal axes of the conventional cell. Valleys with a barrier of under 15 meV between them count as one. Where two bands cross, the interpolation can make the crossing look like a valley.", "The sums count the calculated bands' states within 1.2 eV of the band edges, with BoltzTraP2's limit on the Fermi function's argument (fd._FD_XMAX) set to 60. For the second set, our script finds the mean squared velocity at each energy in bins of 0.005 meV, on up to eight randomly shifted k-meshes.", "BoltzTraP2 interpolated the bands from 1,406 k-points that symmetry leaves distinct, and misses further points near the edges by about 1 meV. The crystal's lattice planes lie up to 9.2 Å apart, so each k-point near a band edge was put on a line of 16 across the zone, at right angles to those planes. As a check, the sums were repeated with lines of half as many, and with a Fourier series that is smoother from one line to the next, each time with other random shifts. That changes the given tables of Seebeck coefficients and conductivities by 2% or less, with a coefficient's size taken as at least 86 μV/K and at most 500.", "The highest power factor is sought among the dopings of 10¹⁷ to 10²¹ per cm³ that give the coefficient the carriers' own sign, and leave the Fermi level within 0.5 eV of the gap. At 300 K its coefficient is under 100 μV/K in size, so the carriers' own conduction of heat would leave a poor thermoelectric."]}, "run_times": {"this_property": ["r²SCAN single point, 2 runs (12 atoms): 7 s (24 k-points) and 17 s (96 k-points) on 4 vCPUs (AMD EPYC).", "r²SCAN single point with band energies, 2 runs (12 atoms, 24 k-points): 7 s (bands at 79 k-points) and 7 s (bands at 45 k-points) on 16 vCPUs (AMD EPYC).", "r²SCAN single point with band energies (12 atoms, 24 k-points, bands at 35 k-points): 17 s on 4 vCPUs (AMD EPYC).", "r²SCAN+SOC single point with band energies, 3 runs (12 atoms, 24 k-points): from 18 s (bands at 32 k-points) to 47 s (bands at 93 k-points) on 16 vCPUs, summing to 1.9 min.", "r²SCAN+SOC single point with band energies, 5 runs (12 atoms, 24 k-points): from 72 s (bands at 225 k-points) to 3.2 min (bands at 226 k-points) on 16 vCPUs (Intel Xeon), summing to 9.6 min.", "BoltzTraP2, band interpolation and Boltzmann transport, 3 runs (12 atoms, 10 bands): from 11 s (710 irreducible k-points) to 21 s (1,406 irreducible k-points) on 4 vCPUs, summing to 46 s.", "BoltzTraP2, band interpolation and search for valleys (12 atoms, 10 bands, 284 irreducible k-points): 3 s on 4 vCPUs (AMD EPYC).", "Together these used 3.2 vCPU-hours."]}}